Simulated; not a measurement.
{"formula": "RbCdAuSe2", "space_group": "Cmme", "property": "orbital make-up of the electronic states", "method": {"name": "r²SCAN+rVV10, with Löwdin's projections of the states", "program": "our DFT code", "known_error": "In our tests on 61 crystals, our DFT code and VASP agreed within 0.05 eV on a centre and 1 point on a share nine times in ten, but another choice of orbitals often changes a share by 10 to 60% of itself, and typically moves a centre by 0.1 eV, or by 0.3 for an early metal's d and 0.7 for a metal's p."}, "notes": ["Our DFT code projects the states on free atoms' orbitals, made orthogonal by Löwdin's method, and our own script averages over energy, so counts and shares are approximate.", "A shell's centre is the mean energy of the middle 80% of its filled states, over all its element's atoms, and its marks are the means around their 10% and 90% points. Its count includes its share of the bonds, so a formally empty shell has one too.", "In our tests against measurement (in arXiv:1505.05245 and arXiv:2007.11150), r²SCAN put the d states of Zn and Cd 1.6 to 3.2 eV too high.", "Energies are from the valence-band top, and states are counted down to −12 eV, or −17 for Rb 4p, Cd 4d and Se 4p. A shell may have gaps between its marks, so its centre is a mean and needn't be a level. Weight in a distant band can pull a mark far out, and the centre too.", "The shares of the highest filled and the lowest empty state are means over any states that are degenerate with them. Those within 0.3 eV can differ, since a flatter band nearby can outweigh that state.", "These states are calculated without spin–orbit coupling, which would split Au 5d, Rb 4p and Se 4p.", "The remaining notes are on the crystal's structure and ground state.", "The gap in r²SCAN+rVV10 is typically 20 to 30% too narrow, by our tests."], "caution": "Some of these results are doubtful; see the notes after them.", "values": {"filled_shells": {"Rb 4p": {"electrons_per_atom": 6.0, "centre_eV": -11.09, "lower_mark_eV": -11.2, "upper_mark_eV": -11.0}, "Cd 4d": {"electrons_per_atom": 10.0, "centre_eV": -8.23, "lower_mark_eV": -8.4, "upper_mark_eV": -8.1}, "Au 5d": {"electrons_per_atom": 9.6, "centre_eV": -3.08, "lower_mark_eV": -4.6, "upper_mark_eV": -1.4}, "Se 4p": {"electrons_per_atom": 5.0, "centre_eV": -2.25, "lower_mark_eV": -4.8, "upper_mark_eV": -0.6}}, "shares_within_0.3_eV_of_the_valence_band_top_percent": {"Se 4p": 68, "Au 5d": 22, "Cd 4d": 2, "the rest": 8}, "shares_within_0.3_eV_of_the_conduction_band_bottom_percent": {"Se 4p": 20, "Au 5d": 8, "the rest": 73}, "shares_of_the_highest_filled_state_percent": {"Se 4p": 78, "Au 5d": 17, "Cd 4d": 3, "the rest": 2}, "shares_of_the_lowest_empty_state_percent": {"Se 4p": 15, "Au 5d": 12, "the rest": 73}}, "structure": {"cell": {"a": 6.566, "b": 14.191, "c": 6.123}, "sites": [["Rb", "4g", 0, 0.25, 0.2733], ["Cd", "4a", 0.25, 0, 0], ["Au", "4d", 0, 0, 0.5], ["Se", "8m", 0, 0.1196, 0.7842]], "relaxed_in": "r²SCAN+rVV10", "starting_structure": "a calculated one from the Alexandria database"}, "ground_state": {"method": "r²SCAN+rVV10", "program": "our DFT code", "energy_above_hull_meV_per_atom": 0, "magnetic_order": "none"}, "notes_on_the_results": {"notes": ["The highest energy at which Rb 4p holds most of the states is −11.00 eV, and the next band begins 2.35 eV above that.", "The rest of the states lies in shells that aren't named, such as most elements' outer s, or in no orbital, as between the atoms. At the conduction-band bottom it is so large that the named shells are a poor description. Most metals' empty p shells aren't projected on, so their neighbours' counts and shares take in part of that weight.", "The remaining notes are on the crystal's structure and ground state.", "The crystal's relaxation moved far from the starting structure.", "The crystal's relaxation began in space group P2/c with 10 atoms in the primitive cell, and ended within 0.03 Å of the higher symmetry of space group Cmme."]}, "run_times": {"this_property": ["Our DFT code, r²SCAN+rVV10 single point with density of states (10 atoms, 80 k-points, 720-point k-mesh for the density of states): 47 s on 16 vCPUs (Intel Xeon)."]}}